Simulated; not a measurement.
{"formula": "Sr3Fe2RhO9", "space_group": "P-3m1", "property": "electric field gradients and quadrupole couplings", "method": {"name": "r²SCAN+U (U = 2.5 eV on Fe)", "program": "dft", "known_error": "In our tests on 74 crystals, none a known magnet or with a U, 83 quadrupole couplings lay typically 10% from the measured ones, but small ones can be far off, and in four salts with nearly degenerate d orbitals Fe's Mössbauer splittings were mostly 1.6 to 3 times too large."}, "notes": ["The gradients are for atoms at rest. Vzz is the tensor's principal value of largest size. A coupling is the size of eQVzz/h, for the isotope's tabulated quadrupole moment Q (Stone, IAEA, INDC(NDS)-0833, 2021). A site's number counts its element's sites in the structure's order.", "The gradients are those of the magnetic state, whose order, uneven filling of the orbitals or slight distortion can give a site a gradient or an asymmetry that the structure's symmetry forbids. Where it makes a site's atoms differ, the largest is given. An NQR line leaves out the hyperfine field of that order, which would split it.", "The remaining notes are on the crystal's structure and ground state.", "r²SCAN+U can choose the wrong magnetic order, or give one to a crystal that really has none."], "caution": "The crystal's structure or ground state is in some doubt; see the notes after the results.", "values": {"sites": {"Sr1": {"Vzz_1e21_V_per_m2": 2.33, "asymmetry": 0.0, "isotope": "87Sr", "quadrupole_coupling_size_MHz": 17.1, "highest_NQR_line_MHz": 2.86}, "Sr2": {"Vzz_1e21_V_per_m2": -0.96, "asymmetry": 0.0, "isotope": "87Sr", "quadrupole_coupling_size_MHz": 7.05, "highest_NQR_line_MHz": 1.17}, "Fe": {"Vzz_1e21_V_per_m2": 1.31, "asymmetry": 0.0}, "Rh": {"Vzz_1e21_V_per_m2": 0.4, "asymmetry": 0.0}, "O1": {"Vzz_1e21_V_per_m2": 5.63, "asymmetry": 0.04, "Vzz_axis": "towards a neighbouring Fe", "isotope": "17O", "quadrupole_coupling_size_MHz": 3.48, "highest_NQR_line_MHz": 1.04}, "O2": {"Vzz_1e21_V_per_m2": 9.36, "asymmetry": 0.02, "Vzz_axis": "along its bonds to Fe and Rh", "isotope": "17O", "quadrupole_coupling_size_MHz": 5.79, "highest_NQR_line_MHz": 1.74}}}, "structure": {"cell": {"a": 5.558, "c": 6.814}, "sites": [["Sr", "1a", 0, 0, 0], ["Sr", "2d", "1/3", "2/3", 0.3305], ["Fe", "2d", "1/3", "2/3", 0.8491], ["Rh", "1b", 0, 0, 0.5], ["O", "3e", 0.5, 0, 0], ["O", "6i", 0.1639, 0.8361, 0.6618]], "relaxed_in": "r²SCAN+U (U = 2.5 eV on Fe)", "starting_structure": "a calculated one from the Alexandria database"}, "ground_state": {"method": "r²SCAN+U", "program": "dft", "energy_above_hull_meV_per_atom": 13, "magnetic_order": "antiferromagnetic"}, "notes_on_the_results": {"notes": ["By Löwdin's projections, O1's p orbital along the axis of Vzz holds 1.62 electrons, and the two across it 1.73 each on average; O2's p orbital along the axis of Vzz holds 1.52 electrons, and the two across it 1.71 each on average. These counts move charge from anions to cations, so they compare only between sites with like neighbours, and to about 0.03 electron. In our tests an imbalance of under 0.2 electron followed the gradient poorly.", "The remaining notes are on the crystal's structure and ground state.", "Against the structure on which the magnetic orders were first compared, the lowest one's relaxation shifts atoms by up to 0.07 Å.", "The electrons with a U may settle in several states, and this is the lowest that a search found in this cell.", "The crystal has moments on Rh, which has no U, and in our tests on such compounds so narrow a gap in r²SCAN+U was typically a seventh of HSE06's.", "The ground state leaves out spin–orbit coupling, which is strong on Rh, and can change or remove the moments, and with them the order and any gap."]}, "run_times": {"this_property": ["r²SCAN+U single point with electric field gradients (30 atoms, 144 k-points, spin-polarised): 28 s on 16 vCPUs (AMD EPYC).", "r²SCAN+U single point (30 atoms, 144 k-points, spin-polarised): 30 s on 16 vCPUs (AMD EPYC).", "Together these used 15 vCPU-minutes."]}}